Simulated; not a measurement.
{"formula": "SrTi(AsO4)2", "space_group": "C2/m", "property": "relaxed structure and formation energy", "method": {"name": "r²SCAN", "program": "dft", "known_error": "On oxides and halides in our tests, it missed measured formation enthalpies by 0.07 eV per atom and volumes by 1% on average. Its competing phases and elements may have used any of our builds. Put on one zero, their energies agreed within 0.13 meV per atom in nine of ten, but about one magnetic run in fifty ended in another state."}, "notes": ["A learned potential took the relaxation's first steps, and DFT finished it. No distortion of lower symmetry was looked for, except any that an order of spins or orbitals brings, so the crystal may be unstable against one.", "The hull is built from a list of measured and predicted phases of these elements, in the same method. Most of those were relaxed by a learned potential and then loosely by DFT, which in a few left the potential's cell as it was.", "In our tests the cohesive energies of 22 transition metals missed by 0.4 eV per atom on average, and a compound carries its elements' errors in proportion.", "A label such as O1 counts that element's sites, in the structure's order.", "Our list of phases has no other structure of this formula, so none was compared.", "The gap in r²SCAN is typically 20 to 30% too narrow, by our tests."], "structure": {"cell": {"a": 8.223, "b": 5.46, "c": 7.42, "beta": 93.28}, "sites": [["Sr", "2a", 0, 0, 0], ["Ti", "2c", 0, 0, 0.5], ["As", "4i", 0.3685, 0, 0.7166], ["O", "4i", 0.2293, 0, 0.5412], ["O", "4i", 0.3012, 0, 0.9222], ["O", "8j", 0.0136, 0.2463, 0.3058]], "relaxed_in": "r²SCAN", "before_relaxation": {"source": "a calculated one, made by putting other elements into a structure from the Materials Project or the Crystallography Open Database and relaxing it with the learned potential PET-OMat", "space_group": "C2/m", "cell": {"a": 8.402, "b": 5.545, "c": 7.512, "beta": 92.3}, "sites": [["Sr", "2a", 0, 0, 0], ["Ti", "2c", 0, 0, 0.5], ["As", "4i", 0.3643, 0, 0.7168], ["O", "4i", 0.2253, 0, 0.5429], ["O", "4i", 0.2964, 0, 0.9245], ["O", "8j", 0.0178, 0.2453, 0.3062]]}}, "values": {"formation_energy_eV_per_atom": -2.268, "energy_above_hull_meV_per_atom": 14, "cohesive_energy_eV_per_atom": 5.18, "band_gap_eV": 2.84, "gap_is_direct": true, "least_direct_gap_eV": 2.84, "density_g_per_cm3": 4.13, "volume_Å3_per_atom": 13.86, "magnetic_order": "none", "dimensions_of_bonding": 3, "is_polar": false, "nearest_neighbours_Å": {"As–O": 1.65, "Ti–O": 1.89, "Sr–O": 2.58}, "neighbours": {"Sr": "10 O (2 at 2.58, 4 at 2.63 and 4 at 3.22 Å)", "Ti": "6 O (2 at 1.89 and 4 at 1.98 Å) [TiO₆ octahedron, angles 86 to 94°]", "As": "4 O (1 at 1.65, 1 at 1.68 and 2 at 1.70 Å) [AsO₄ tetrahedron, angles 107 to 118°]", "O1": "1 As at 1.68 Å and 1 Ti at 1.89 Å (As–O–Ti 139°)", "O2": "1 As at 1.65 Å and 3 Sr (1 at 2.58 and 2 at 3.22 Å)", "O3": "1 As at 1.70 Å, 1 Ti at 1.98 Å (As–O–Ti 133°) and 1 Sr at 2.63 Å"}, "shortest_distances_of_other_pairs_Å": {"Sr–As": 3.58, "Sr–Ti": 3.71}, "lowest_mixture_of_other_formulas": [{"formula": "SrAs2O6", "space_group": "P6_3/mcm", "share_of_atoms": 0.75, "formation_energy_eV_per_atom": -1.934, "structure_is_from": "the Materials Project"}, {"formula": "TiO2", "space_group": "I4_1/amd", "share_of_atoms": 0.25, "formation_energy_eV_per_atom": -3.326, "structure_is_from": "the Materials Project"}], "energy_above_that_mixture_meV_per_atom": 14}, "notes_on_the_results": {"notes": ["Through its 10 O, Sr shares edges with 6 Sr, 2 Ti and 4 As, and corners with 2 As. Through its 6 O, Ti shares edges with 2 Sr, and corners with 6 As. Through its 4 O, As shares edges with 2 Sr, and corners with 1 Sr and 3 Ti.", "The formation energy is relative to fcc Sr (ferromagnetic in r²SCAN, unlike the real metal; the moments lower that metal by about 8 meV per Sr atom), ω-Ti (lower in r²SCAN than its usual form), black As (not its usual form) and O₂ molecules.", "The TiO₂ in the mixture lies 14 meV per atom below its usual form, which is in space group P4_2/mnm (COD 9001681).", "No moments survive from a start with parallel spins.", "The band gap is direct, at the zone-boundary point k = (1, 0, 0). The conduction bands are as low at the zone-boundary point k = (1, 0, −0.5), to within 0.01 eV. Here k is in the reciprocal axes of the conventional cell."]}, "run_times": {"relaxation_and_ground_state": ["The learned potential PET-MAD, first guess at the structure, which DFT may not use (12 atoms): 8 s on 4 vCPUs (AMD EPYC).", "r²SCAN single point, 2 runs (12 atoms): 14 s (63 k-points, spin-polarised) and 15 s (240 k-points) on 4 vCPUs (Intel Xeon).", "r²SCAN relaxation (12 atoms, 63 k-points, 6 steps): 7 s on 4 vCPUs (AMD EPYC 9R05).", "r²SCAN single point with band energies (12 atoms, 63 k-points, bands at 129 k-points): 6 s on 16 vCPUs (AMD EPYC).", "r²SCAN single point with band energies (12 atoms, 63 k-points, bands at 40 k-points): 11 s on 4 vCPUs (AMD EPYC).", "Together these used 5.3 vCPU-minutes."]}}